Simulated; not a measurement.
{"material": "amorphous Hf₅₅Al₂₅Si₁₃Ti₇ oxide", "nominal_atomic_percent": {"Al": 8.7, "Hf": 19.13, "O": 65.22, "Si": 4.52, "Ti": 2.43}, "how_its_cells_were_made": "The learned potential PET-MAD-S 1.6 cooled 6 melts of about 99 atoms (starting temperature 3600 to 4300 K) at 80 to 96 K/ps, with its pressure corrected to DFT's, to 45% of their starting temperature, and then to 300 K in a few ps. VASP, in r²SCAN+rVV10 without spin, then relaxed each glass's atoms and volume at 0 K. Springs kept the hot anions from pairing. So fast a quench leaves more disorder than a real glass has, and the composition may really crystallise or unmix.", "cell": "Number 5 of 6. One cell's values scatter about the glass's.", "atoms_in_the_cell": {"Al": 10, "Hf": 19, "O": 65, "Si": 4, "Ti": 2}, "structure": {"method": "A learned potential's quench, last relaxed in r²SCAN+rVV10 by our DFT code.", "cubic_cell_side_angstrom": 10.487, "positions_angstrom": {"Al": [[7.79, 4.47, 8.17], [7.66, 6.6, 9.89], [7.46, 10.48, 5.41], [1.94, 0.73, 7.77], [10.35, 0.01, 5.75], [3.39, 8.46, 8.52], [5.78, 8.03, 0.91], [0.59, 6.5, 9.73], [4.23, 0.3, 6.46], [6.55, 2.94, 4.49]], "Hf": [[1.2, 7.44, 4.32], [9.39, 5.09, 4.89], [4.81, 8.64, 3.43], [3.81, 5.36, 4.8], [4.34, 3.68, 7.65], [4.42, 0.72, 10.07], [8.2, 8.13, 3.84], [8.98, 7.16, 7.33], [2.41, 8.44, 0.84], [9.49, 2.04, 3.39], [6.48, 5.5, 2.58], [1.47, 5.0, 2.13], [3.69, 2.56, 2.41], [6.85, 0.72, 2.21], [9.73, 1.28, 8.53], [5.82, 3.91, 0.15], [9.24, 3.52, 0.6], [1.78, 3.13, 9.68], [6.71, 1.67, 7.67]], "O": [[1.38, 6.7, 1.01], [3.12, 9.83, 7.5], [2.42, 1.4, 3.73], [2.26, 6.34, 5.98], [6.3, 0.08, 9.08], [8.7, 5.07, 6.79], [2.72, 6.41, 3.39], [0.73, 4.26, 5.9], [10.26, 3.66, 2.38], [6.11, 2.86, 6.18], [8.98, 9.6, 5.11], [7.39, 4.08, 1.61], [8.4, 0.91, 6.8], [0.43, 4.73, 10.37], [10.44, 2.18, 10.25], [2.24, 3.37, 1.18], [6.5, 7.57, 2.58], [6.17, 3.79, 8.54], [8.15, 4.83, 9.9], [0.41, 6.16, 7.88], [8.22, 6.09, 3.52], [8.05, 8.86, 7.84], [4.86, 7.23, 4.87], [5.53, 2.01, 3.27], [2.05, 7.64, 9.34], [4.72, 4.33, 1.76], [8.49, 1.82, 1.64], [2.39, 4.57, 8.1], [5.64, 4.57, 4.17], [7.7, 1.27, 4.13], [10.02, 7.12, 5.54], [8.27, 3.57, 4.36], [3.34, 3.65, 5.89], [4.19, 7.68, 1.63], [3.89, 9.23, 10.05], [3.96, 3.43, 9.69], [10.23, 8.25, 3.07], [7.44, 7.4, 5.75], [0.62, 9.36, 0.86], [0.07, 0.42, 2.88], [2.51, 1.15, 9.43], [2.59, 9.12, 2.96], [5.65, 9.77, 1.53], [6.21, 6.18, 0.47], [5.99, 0.16, 6.36], [0.95, 2.31, 7.92], [6.58, 9.53, 4.07], [3.57, 0.95, 1.34], [2.54, 3.87, 3.69], [7.14, 6.32, 8.16], [9.37, 7.1, 9.53], [0.37, 10.37, 7.44], [3.92, 10.04, 4.78], [1.27, 9.59, 5.02], [8.79, 10.48, 9.74], [4.86, 7.89, 7.79], [7.08, 8.33, 10.2], [4.91, 5.41, 6.69], [8.36, 2.75, 8.5], [2.66, 1.3, 6.2], [8.42, 9.59, 2.13], [4.59, 1.6, 7.9], [5.95, 1.94, 0.52], [0.14, 1.72, 5.14], [0.36, 5.74, 3.64]], "Si": [[2.43, 10.3, 4.1], [7.59, 9.55, 9.22], [1.44, 5.31, 6.97], [10.08, 9.6, 2.08]], "Ti": [[1.87, 2.67, 5.21], [5.85, 6.97, 6.68]]}}, "density": {"method": "The volume that VASP's r²SCAN+rVV10 gave after the learned potential's quench.", "known_error": "It was 4% from the measured density (root mean square) in 45 oxide glasses and dense films.", "g_per_cm3": 7.07}, "thermal_conductivity": {"method": "Calculated by the harmonic theory of Allen and Feldman, in r²SCAN+rVV10 without spin, by our plane-wave PAW DFT code. That relaxed the cell's atoms again at its volume, to 0.003 eV/Å, and found its force constants by perturbation theory, at 500 eV and Γ. They were interpolated to 4×4×4 wavevectors, with the long-ranged forces of the Born charges. A mode's diffusivity sums its couplings to the others by the heat flux, and we gave that sum's delta function a Gaussian's standard deviation of 1.3 meV, which is four spacings of the lower half of the modes. The modes have Bose–Einstein statistics, and the structure is frozen at every temperature. Anharmonicity, the long free paths of sound waves, any electrons' heat and a film's interfaces are left out.", "known_error": "It usually reads low, and it failed its check on films. For about 55 bulk oxide glasses at room temperature, it gave a median 0.8 of the measured value, and 0.65 to 1.1 for eight in ten. About a quarter of those were measured as diffusivities, which we multiplied by our own heat capacities. For 19 oxide and nitride films the median was 0.8 too, but that range was 0.5 to 1.6, and it predicted the changes between one laboratory's films no better than assuming none. In–Zn and In–Ga–Zn oxides read 0.45 to 0.75, and no oxide of Hf or Zr could be checked. Other temperatures are nearly unchecked, and the cold values can be much lower still, as Si₃N₄'s was at 100 K.", "at_300_k_w_per_m_k": 0.847, "along_x_y_and_z_at_300_k_w_per_m_k": [0.906, 0.82, 0.814], "by_temperature_w_per_m_k": {"100 K": 0.361, "150 K": 0.531, "200 K": 0.668, "250 K": 0.771, "300 K": 0.847, "400 K": 0.944, "500 K": 1.0, "600 K": 1.03}}, "dielectric_response": {"method": "Perturbation theory in r²SCAN+rVV10 by our DFT code, on a shifted 2×2×2 mesh, with the ions' part from the harmonic modes at Γ. One soft mode can dominate that part in a cell.", "known_error": "These weren't themselves checked against measurements. In 356 oxide cells both constants were a median 2% above those of a method in VASP, whose static constant erred by about 25% against measured oxides. That one was 1.6 to 1.8 times too high for five of nine films with much La or Zr, and only 0.4 to 0.6 of the four highest measured constants, those of Nb₂O₅, SrTa₂O₆, LaLuO₃ and a bismuth borate.", "electronic_dielectric_constant": 3.89, "static_dielectric_constant": 15.2, "mean_born_charges_e": {"Al": 3.07, "Hf": 4.83, "O": -2.25, "Si": 3.58, "Ti": 4.73}}, "run_times": ["r²SCAN+rVV10 relaxation, perturbation theory with a field and Allen–Feldman sums in our DFT code (100 atoms): 870 s on 16 vCPUs (AMD EPYC)."]}